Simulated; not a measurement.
{"formula": "KBH4", "space_group": "P4_2/nmc", "property": "the cohesive energy", "method": {"name": "diffusion Monte Carlo on cohesion, starting from the crystal as relaxed in r²SCAN", "program": "QMCPACK 4.4.0; Quantum ESPRESSO 7.5", "as_run": ["QMCPACK calculated the energy by diffusion Monte Carlo, with the nodes of LDA's orbitals, for the structure that r²SCAN relaxed, and moved no atom."], "by_quantity": ["cohesive energy: diffusion Monte Carlo"], "in_general": "Fixed-node diffusion Monte Carlo on LDA's orbitals with ccECP pseudopotentials, extrapolated from two supercells and two time steps, without vibrations or spin–orbit coupling. In our tests this set-up missed twelve simple crystals' measurements without zero-point energy (Goldzak et al., 2022) by 0.05 eV per atom on average and 0.12 at most. r²SCAN's average was 0.06. This set-up missed some compounds of Ti or later groups' metals by up to 0.8. Quantum ESPRESSO gives the crystal's orbitals and size corrections, and QMCPACK its energy. The free atoms are QMCPACK's on PySCF's orbitals, or PySCF's alone for H, Li, Be, Na and Mg. Our own scripts extrapolate the energies.", "caveats": ["The error is that of the walks' statistics and of the extrapolation from two supercells to an endless crystal, with an allowance for the fixed nodes and the pseudopotentials. That allowance, 0.06 eV per atom, mostly cancels between two forms of one formula. But a run scatters by about 0.02, or about its statistical error where that is larger, and such scatter doesn't cancel.", "At room temperature it is cubic, with its BH₄ ions oriented at random. This is the ordered tetragonal form that it takes when cold."]}, "notes": ["QMCPACK calculated the energy by diffusion Monte Carlo, with the nodes of LDA's orbitals, for the structure that r²SCAN relaxed, and moved no atom.", "The error is that of the walks' statistics and of the extrapolation from two supercells to an endless crystal, with an allowance for the fixed nodes and the pseudopotentials. That allowance, 0.06 eV per atom, mostly cancels between two forms of one formula. But a run scatters by about 0.02, or about its statistical error where that is larger, and such scatter doesn't cancel. The statistical error is a chosen aim, which longer walks would lower."], "values": {"cohesive_energy_by_diffusion_Monte_Carlo_in_eV_per_atom": 3.21, "correction_by_diffusion_Monte_Carlo_to_the_cohesive_energy_in_eV_per_atom": 0.02}, "structure": {"origin_choice": 2, "cell": {"a": 4.676, "c": 6.555}, "sites": [["K", "2a", 0.75, 0.25, 0.75], ["B", "2b", 0.75, 0.25, 0.25], ["H", "8g", 0.25, 0.5362, 0.6423]], "relaxed_in": "r²SCAN", "starting_structure": "a measured one, of the deuterated compound, from the Crystallography Open Database"}, "notes_on_the_results": {"notes": ["Cohesive energy by diffusion Monte Carlo: 3.21 ± 0.07 eV per atom, from free atoms with the same pseudopotentials, without zero-point motion.", "r²SCAN itself gives 3.19 eV per atom, so the correction by diffusion Monte Carlo is 0.02 ± 0.07.", "The walks were in supercells of 24 and 96 atoms at a time step of 0.025 Ha⁻¹, and in the smaller at 0.05 too. Their cohesive energies were first corrected in LDA, by −0.004 and +0.000 eV per atom for their k-points, and by −0.205 and −0.051 for their size, after Kwee, Zhang and Krakauer (2008). The extrapolation to an endless crystal then changes the larger's by +0.011, and that to no time step by +0.008. The walks' statistics alone give an error of 0.016."], "on_the_method": {"uncertainty_of_the_calculation": {"cohesive energy": "0.07 eV per atom"}}}, "run_times": {"this_calculation": ["Quantum ESPRESSO, LDA ground states without and with the KZK finite-size correction (12 atoms, 4×4×4 k-mesh, 220 Ry cutoff): 35 s on 16 vCPUs (AMD EPYC)."]}}